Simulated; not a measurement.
{"formula": "Ag2S2O7", "space_group": "P-1", "property": "point defect", "of": {"defect": "Ag vacancy", "site": ["Ag", "2i", 0.2022, 0.3806, 0.2889]}, "method": {"name": "r²SCAN supercell at one k-point, searched from several starting structures in PBEsol, corrected for its size, and set against HSE06's band edges", "program": "VASP 6.6.1, with our DFT code for the band edges and the permittivity, and pydefect 0.10.1 for the correction"}, "notes": ["The remaining notes are on the crystal's structure and ground state.", "r²SCAN puts Cu's and Ag's filled d levels too high, so such a compound's gap is typically 0.8 to 1.5 eV too narrow, and can close."], "caution": "Some of these results are doubtful; see the notes after them.", "structure": {"cell": {"a": 6.783, "b": 6.818, "c": 6.924, "alpha": 87.13, "beta": 63.37, "gamma": 85.08}, "sites": [["Ag", "2i", 0.2022, 0.3806, 0.2889], ["Ag", "2i", 0.205, 0.8697, 0.9328], ["S", "2i", 0.2895, 0.3759, 0.777], ["S", "2i", 0.3012, 0.8766, 0.3793], ["O", "2i", 0.1431, 0.9025, 0.6031], ["O", "2i", 0.1612, 0.4405, 0.663], ["O", "2i", 0.1804, 0.2393, 0.9578], ["O", "2i", 0.2374, 0.7498, 0.2573], ["O", "2i", 0.3836, 0.5313, 0.8376], ["O", "2i", 0.3941, 0.0557, 0.2632], ["O", "2i", 0.4931, 0.2481, 0.5909]], "relaxed_in": "r²SCAN", "starting_structure": "a calculated one from the Materials Project"}, "values": {"stable_charges": null, "transition_levels": null, "formation_energy_with_fermi_level_at_valence_band_top_eV": null, "formation_energy_with_fermi_level_in_mid_gap_eV": null}, "ground_state": {"method": "r²SCAN", "program": "our DFT code", "energy_above_hull_meV_per_atom": 0, "magnetic_order": "none"}, "notes_on_the_results": {"notes": ["Charges from +1 to −1 were calculated, in a supercell of 66 atoms whose images lie 9.5 Å apart. There, at one mean-value k-point, away from Γ, VASP relaxed eight defect structures with PBEsol, and then, with r²SCAN, the best at each charge that the defect held. A relaxation stops, often at its first step in the second functional, once it is predicted to gain under 4 meV more in the first or 8 meV in the second, and that gain is counted. One that runs out of steps may have up to 50 meV left. The size correction (after Kumagai and Oba) uses a static permittivity of 7.4 to 10.0 by axis. Of two sites it is on the one that is lowest at a charge of −1, by 0.02 eV in PBEsol. Its other charges were started only there, and on another site its levels may differ.", "The band edges are HSE06's, by our DFT code, 4.4 eV apart. Aligned by the mean electrostatic potential, HSE06's valence-band top lies 0.97 eV below r²SCAN's, and its conduction-band bottom 0.55 eV above r²SCAN's, whose gap is 2.91 eV with the supercell's settings. Unless it is said below, a deep level stays put while those edges move, so its depth changes by that edge's shift.", "The defect's levels aren't settled, since at a charge of +1 the whole cell rearranged. Started from the same rearrangement, the perfect supercell gains nothing that matters in PBEsol, so the rearrangement is the defect's own, and reaches too far for this cell.", "The study goes on without counting those runs of the defect, so none of the numbers below is settled. That leaves no calculated state at a charge of +1, though one there may be stable. It may lie far lower, so any formation energy below may be far too high, and any charge beyond those that were calculated is a guess. As the Fermi level rises through the gap, the defect's charge goes from 0 to −1. (0/−1) lies 1.62 eV above the valence-band top and 2.81 eV below the conduction-band bottom: its hole traps itself on a single Ag (one with 6 O neighbours). That comes from the closed shell's own orbital, counted from the band edge, which avoids the self-interaction that spreads such a carrier. This level moves with that edge, so HSE06's shift is no part of its depth.", "At a charge of −1, its 8 nearest O (at first 2.44 to 2.97 Å away) move about 0.1 Å outwards. At a charge of 0 the defect has the trapped hole. 78% of its orbital is on one Ag. The Ag's 6 bonds to O, of 2.45 to 2.56 Å, change by between −0.31 and +0.07 Å. The Ag moves 0.26 Å relative to those neighbours.", "Formation energy, not settled: −0.71 eV with the Fermi level in mid-gap (−0.12 eV at the valence-band top and −2.93 eV at the conduction-band bottom), under the conditions of growth that favour the defect most, with a chemical potential, counted from the element at 0 K, of −0.93 eV for Ag, in equilibrium with O₂ gas at 1000 K and 1 bar and solid SO₃ from the Materials Project. Under the conditions that favour it least, it costs 0.71 eV more. Where the energy is below zero, the defect would form until it had moved the Fermi level.", "At a charge of 0 the defect can capture an electron from the conduction-band bottom, which frees 2.81 eV. Its luminescence isn't settled, since its levels aren't, so these numbers are only for information. The atoms then move, by 8.0 amu^½ Å in mass-weighted distance, and give 1.17 eV to phonons, so the emission peaks at 1.64 eV. Of that relaxation, 0.34 eV is the correction for the cell's size, mostly for the ions' polarisation beyond it. The motion and its forces are only those within the cell. By the forces that set off that motion, the phonons' mean energy is 66 meV, and so the Huang–Rhys factor is 18. That makes the band 0.66 eV wide at half its height in the cold, and 0.71 eV at 300 K. The two states' parabolas cross 0.57 eV up, which is the classical barrier to capture without light. Any error in HSE06's gap passes into these energies.", "At a charge of +1 at least one starting structure didn't settle, or rearranged the whole cell, and is left out."], "on_the_method": {"known_error": "This sort of defect wasn't checked systematically, but donors' levels deeper than 0.1 eV were 0.4 eV from measured ones on average, and anion vacancies' 0.6 eV; formation energies were 0.5 eV off for Schottky and Frenkel pairs, nearly all in halides, and a like calculation of neutral oxygen vacancies was 0.8 eV off."}}, "run_times": {"this_property": ["Our DFT code, r²SCAN single point (22 atoms, 36 k-points): 16 s on 4 vCPUs (Intel Xeon).", "Our DFT code, HSE06 single point with band energies (22 atoms, 36 k-points, bands at 2 k-points): 2.4 min on 16 vCPUs (Intel Xeon).", "Our DFT code, r²SCAN single point with band energies (22 atoms, 72 k-points, bands at 4 k-points): 14 s on 16 vCPUs (Intel Xeon).", "Our DFT code, r²SCAN DFPT Γ-point phonons, permittivity and Born charges with their ground state (22 atoms, 36 k-points, further k-points of its own for the field's response): 76 s on 16 vCPUs (AMD EPYC).", "pydefect, finite-size charge corrections, 16 runs: 2 to 3 s each on 4 vCPUs (AMD EPYC), summing to 37 s.", "Its runs, timed or not, include those on the perfect crystal, and any on an element, but not those behind its hull of competing phases."]}}